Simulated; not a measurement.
{"formula": "Na2SrBr2Cl2", "space_group": "C2/m", "property": "refractive index and optical absorption", "method": {"name": "r²SCAN+rVV10 by independent particles, moved to HSE06's gap, without excitons, local fields, phonons or spin–orbit coupling", "program": "dft", "known_error": "In our tests on 54 crystals with direct gaps over 1.2 eV, it missed the refractive index measured below the gap by 3% on average, while Abbe numbers were about a quarter too high, and absorption near the edge was often only half the measured."}, "notes": ["The onsets rest on HSE06's gap, which is too narrow in such halides, and leave out excitons, which lower a real edge and so take back part of that error. In our tests on five, that gap lay from 1.5 eV under the measured edge of absorption to 0.3 above it.", "The remaining notes are on the crystal's structure and ground state.", "The gap of a halide in r²SCAN+rVV10 is typically 25 to 35% too narrow, by our tests."], "caution": "Some of these results are doubtful; see the notes after them.", "values": {"refractive_index_at_long_wavelengths": 1.66, "electronic_permittivity": 2.75, "refractive_index_at_589_nm": 1.68, "refractive_index_at_589_nm_by_polarisation": {"at 26° from a": 1.67, "along b": 1.67, "at 48° from c": 1.71}, "birefringence_at_long_wavelengths": 0.036, "birefringence_at_589_nm": 0.039, "abbe_number": 39, "onset_of_direct_absorption_at_1_per_μm_eV": 5.55, "onset_above_band_gap_eV": 0.18, "onset_of_direct_absorption_at_10_per_μm_eV": 6.65, "direct_absorption_at_589_nm_per_μm": 0, "efficiency_of_an_ideal_solar_cell_0.5_μm_thick_by_direct_absorption_percent": 0.0}, "structure": {"cell": {"a": 14.787, "b": 4.233, "c": 6.914, "beta": 111.83}, "sites": [["Na", "4i", 0.2754, 0, 0.2859], ["Sr", "2a", 0, 0, 0], ["Br", "4i", 0.1215, 0, 0.4561], ["Cl", "4i", 0.3626, 0, 0.9982]], "relaxed_in": "r²SCAN+rVV10", "starting_structure": "a calculated one from the Alexandria database"}, "ground_state": {"method": "r²SCAN+rVV10", "program": "dft", "energy_above_hull_meV_per_atom": 92, "magnetic_order": "none"}, "notes_on_the_results": {"notes": ["Every transition is moved up by 0.59 eV, which makes the least direct gap 5.38 eV, as in HSE06. That is also its band gap, to within 0.02 eV.", "The transition across r²SCAN+rVV10's least direct gap, at Γ, is allowed: its Kane energy 2|p|²/m is 1.50 eV, as a mean over polarisations.", "Some polarisation reaches 1 per μm at 5.40 eV, and at 5.97 eV all of them do, a spread of 0.57 eV. The first polarisation lies at 13° from a and the last at 41° from c, 84° apart.", "Up to 12 eV, the mean ε₂, smoothed by 0.1 eV, has a peak of 4.3 at 9.7 eV.", "Spin–orbit coupling, which is left out, narrows the band gap by 0.08 eV, and may move the onsets by as much.", "The remaining notes are on the crystal's structure and ground state.", "The crystal's relaxation began in space group P-1 with 7 atoms in the primitive cell, and ended within 0.03 Å of the higher symmetry of space group C2/m."]}, "run_times": {"this_property": ["HSE06 single point with band energies (7 atoms, 40 k-points, bands at 8 k-points): 19 s on 16 vCPUs (Intel Xeon).", "r²SCAN+rVV10 single point with independent-particle optics (7 atoms, 96 k-points, 70 bands, k·p interpolation between the k-points): 95 s on 4 vCPUs (Intel Xeon).", "r²SCAN+rVV10 single point with independent-particle optics (7 atoms, 96 k-points, 1 k-point for the optics, 26 empty bands): 43 s on 4 vCPUs (Intel Xeon).", "Together these used 14 vCPU-minutes."]}}